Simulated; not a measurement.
{"formula": "Tl2InUTe4", "space_group": "P2/m", "property": "relaxed structure and formation energy", "method": {"name": "r²SCAN+rVV10", "program": "dft", "known_error": "On compounds of Pa to Cm in our tests, with or without rVV10, it missed over 50 measured formation enthalpies by 0.07 to 0.08 eV per atom and 147 volumes by 2.2% on average. Its competing phases and elements may have used any of our builds. Put on one zero, their energies agreed within 0.13 meV per atom in nine of ten, but about one magnetic run in fifty ended in another state."}, "notes": ["A learned potential took the relaxation's first steps, and DFT finished it. No distortion of lower symmetry was looked for, except any that an order of spins or orbitals brings, so the crystal may be unstable against one.", "The values with spin–orbit coupling rest on a further run, with no atom moved and the spins started along c. All the others leave it out. With Pa to Cm we haven't tested the coupling's effect on the formation energy against measurement, and it can differ much between functionals and between programs.", "The hull is built from a list of measured and predicted phases of these elements, in the same method. Most of those were relaxed by a learned potential and then loosely by DFT, which in a few left the potential's cell as it was.", "In our tests the cohesive energies of Th to Cm missed by up to 1 eV per atom.", "Without spin–orbit coupling, which lowers free atoms of Tl, Pb, Bi and Po, the cohesive energy is too high.", "The states at the Fermi level are averaged over about 0.1 eV.", "A label such as Tl1 counts that element's sites, in the structure's order.", "The formation energy is relative to hcp Tl, fcc In, α-U and trigonal Te.", "Our list of phases has no other structure of this formula, so none was compared.", "A partly filled 5f shell has several states in r²SCAN, and a calculation can end in one that is up to 0.1 eV per atom above the lowest, with another gap and another ranking of the magnetic orders. In our tests, r²SCAN's volumes for metals with moments on uranium ran from 4% too small to 7% too large.", "The moments on uranium are the spins alone, without the orbital moment, which opposes the spin and is usually as large or larger. The real moments on uranium, and their order, may be quite different, and in many such metals they vanish.", "Uranium has no stable isotope, so this crystal is radioactive.", "r²SCAN+rVV10 can give a metal moments that are too large, or that the real one lacks, and can choose the wrong order."], "caution": "Some of these results are doubtful; see the notes after them.", "values": {"formation_energy_eV_per_atom": -0.599, "energy_above_hull_meV_per_atom": 58, "cohesive_energy_eV_per_atom": 3.52, "band_gap_eV": 0.0, "states_at_fermi_level_per_eV_per_atom": 0.28, "unenhanced_sommerfeld_coefficient_mJ_per_K2_per_mol_of_atoms": 0.66, "density_g_per_cm3": 7.71, "volume_Å3_per_atom": 34.25, "magnetic_order": "antiferromagnetic", "kind_of_order_is_decided_in_this_method": true, "net_moment_μB_per_formula_unit": 0.0, "formation_energy_with_spin_orbit_eV_per_atom": -0.561, "band_gap_with_spin_orbit_eV": 0.0, "states_at_fermi_level_with_spin_orbit_per_eV_per_atom": 0.31, "dimensions_of_bonding": 3, "is_polar": false, "nearest_neighbours_Å": {"In–Te": 3.03, "U–Te": 3.09, "Tl–Te": 3.39}, "neighbours": {"Tl1": "6 Te (4 at 3.39 and 2 at 3.46 Å) [TlTe₆ octahedron, angles 79 to 101°]", "Tl2": "6 Te (2 at 3.43 and 4 at 3.47 Å) [TlTe₆ octahedron, angles 77 to 103°]", "In": "6 Te (4 at 3.03 and 2 at 3.17 Å) [InTe₆ octahedron]", "U": "6 Te (4 at 3.09 and 2 at 3.15 Å) [UTe₆ octahedron]", "Te1": "2 In at 3.03 Å, 1 U at 3.15 Å and 3 Tl (1 at 3.46 and 2 at 3.47 Å)", "Te2": "2 U at 3.09 Å, 1 In at 3.17 Å and 3 Tl (2 at 3.39 and 1 at 3.43 Å)"}, "lowest_mixture_of_other_formulas": [{"formula": "TlInTe2", "space_group": "I4/mcm", "share_of_atoms": 0.5, "formation_energy_eV_per_atom": -0.476, "structure_is_from": "the Materials Project"}, {"formula": "TlUTe2", "space_group": "R-3m", "share_of_atoms": 0.5, "formation_energy_eV_per_atom": -0.839, "structure_is_from": "OQMD"}], "energy_above_that_mixture_meV_per_atom": 58}, "structure": {"cell": {"a": 7.872, "b": 4.329, "c": 8.44, "beta": 107.71}, "sites": [["Tl", "1a", 0, 0, 0], ["Tl", "1e", 0.5, 0.5, 0], ["In", "1f", 0, 0.5, 0.5], ["U", "1g", 0.5, 0, 0.5], ["Te", "2m", 0.2306, 0, 0.71], ["Te", "2n", 0.2612, 0.5, 0.279]], "relaxed_in": "r²SCAN+rVV10", "before_relaxation": {"source": "a calculated one from the Alexandria database", "space_group": "P2/m", "cell": {"a": 8.061, "b": 4.416, "c": 8.366, "beta": 107.44}, "sites": [["Tl", "1a", 0, 0, 0], ["Tl", "1e", 0.5, 0.5, 0], ["In", "1f", 0, 0.5, 0.5], ["U", "1g", 0.5, 0, 0.5], ["Te", "2m", 0.2544, 0, 0.7111], ["Te", "2n", 0.2733, 0.5, 0.2866]]}}, "notes_on_the_results": {"notes": ["Through its 6 Te, Tl1 shares edges with 6 Tl, 4 In and 2 U, and corners with 6 U. Through its 6 Te, Tl2 shares edges with 6 Tl, 2 In and 4 U, and corners with 6 In. Through its 6 Te, In shares edges with 6 Tl, 2 In and 4 U, and corners with 6 Tl. Through its 6 Te, U shares edges with 6 Tl, 4 In and 2 U, and corners with 6 Tl.", "Its electrons could fill whole bands, but these overlap the next by at least 0.80 eV. DFT can miss strong correlation in the 5f bands of uranium, so the real states at the Fermi level may be quite different."]}, "run_times": {"relaxation_and_ground_state": ["The learned potential PET-OMat, first guess at the structure, which DFT may not use (8 atoms): 9 s on 4 vCPUs (AMD EPYC).", "r²SCAN+rVV10 single point (8 atoms, 36 k-points, spin-polarised): 2.1 min on 4 vCPUs (Intel Xeon).", "r²SCAN+rVV10 single point, 12 runs (spin-polarised, light settings): from 31 s (8 atoms, 140 k-points) to 4.1 min (16 atoms, 60 k-points) on 16 vCPUs, summing to 22 min.", "r²SCAN+rVV10 relaxation, 4 runs (spin-polarised): from 4.8 min (16 atoms, 72 k-points, 6 steps) to 13 min (8 atoms, 320 k-points, 6 steps) on 16 vCPUs (Intel Xeon), summing to 36 min.", "r²SCAN+rVV10 single point (8 atoms, 120 k-points, light settings): 20 s on 4 vCPUs (AMD EPYC).", "r²SCAN+rVV10 single point with band energies (16 atoms, 160 k-points, bands at 138 k-points, spin-polarised): 9.5 min on 16 vCPUs (Intel Xeon).", "r²SCAN+rVV10 single point with density of states (16 atoms, 36 k-points, 288-point k-mesh for the density of states, spin-polarised): 2.5 min on 16 vCPUs (Intel Xeon).", "r²SCAN+rVV10+SOC single point with density of states (16 atoms, 36 k-points, 288-point k-mesh for the density of states): 25 min on 16 vCPUs (Intel Xeon).", "Together these used 25 vCPU-hours."]}}